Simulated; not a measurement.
{"formula": "GdAg2Si2", "space_group": "I4/mmm", "property": "optical response and colour of a metal", "method": {"name": "r²SCAN", "program": "dft", "known_error": "In our tests on 21 metals, its reflectance near 633 nm missed the measured one by 4 percentage points in the median, but by 19 to 28 in copper, TiN and AuAl₂, and in an earlier test by 38 in VN."}, "notes": ["The spectrum is that of independent particles, without local fields or spin–orbit coupling. The free electrons' damping isn't calculated, but taken as 0.1 eV. The transitions between bands are smeared by 0.1 eV, and their lifetimes, which would smooth peaks and dips, are left out.", "A reflectance is a flat surface's at normal incidence, and the colour is that of its mirror reflection in daylight. They and ε are means over polarisations. The film is free-standing and has that mean ε, and the sunlight is AM1.5G. The sphere is far smaller than the wavelength, and a value for a range is a mean over photon energy.", "r²SCAN puts the filled d bands of Ag too high, so any transitions from them begin too low, in a true metal by some tenths of an eV. These are the figures of the magnetic order that is given, and can change much with that order. The plasma energy and colour can be far off if the moments are false. r²SCAN misplaces the f levels of Gd, so the transitions from or to them are unreliable.", "The lowest plasmon is taken as the first energy at which ε₁ rises through zero with an ε₂ under 2, or under 5 if that zero is sharp. The strongest peak of energy loss can lie far higher. Over 8 eV ε₁ often grazes zero, so the plasmon can be many eV wide, and another zero could have counted. Its energy hasn't been tested against measurement.", "The remaining notes are on the crystal's structure and ground state.", "r²SCAN can choose the wrong magnetic order in a metal."], "values": {"unscreened_plasma_energy_of_free_electrons_eV": 4.15, "least_unscreened_plasma_energy_over_polarisations_eV": 3.81, "polarisation_of_plasmon_and_onset": "across c", "lowest_plasmon_eV": 14.76, "interband_onset_eV": null, "reflectance_percent": {"450 nm": 45, "550 nm": 49, "633 nm": 48, "650 nm": 47}, "permittivity_at_633_nm": {"ε1": 3.9, "ε2": 17}, "interband_ε2": {"0.5 eV": 15, "0.75 eV": 41, "1 eV": 33, "1.25 eV": 19, "1.5 eV": 17, "2 eV": 17, "3 eV": 13, "5 eV": 9.4}, "colour_CIELAB": {"L*": 75, "a*": 0, "b*": 3, "C*": 3}, "sunlight_absorbed_by_an_opaque_piece_percent": 47, "daylight_through_a_10_nm_film_percent": 28, "width_of_hyperbolic_range_eV": 0.0, "absorption_of_a_small_sphere_in_water_um2_per_um3": {"400 to 700 nm": 16, "700 to 1350 nm": 7.1}, "mean_interband_ε2_from_800_to_2500_nm": 27}, "structure": {"cell": {"a": 4.16, "c": 10.731}, "sites": [["Gd", "2a", 0, 0, 0], ["Ag", "4d", 0, 0.5, 0.25], ["Si", "4e", 0, 0, 0.3932]], "relaxed_in": "r²SCAN", "starting_structure": "a calculated one from the Materials Project"}, "ground_state": {"method": "r²SCAN", "program": "dft", "energy_above_hull_meV_per_atom": 0, "magnetic_order": "antiferromagnetic"}, "notes_on_the_results": {"notes": ["The free electrons' plasma energy is 4.15 eV (4.3 across c and 3.9 along c). The plasmon is given for light polarised across c, where the crystal conducts best. That polarisation's ε₁ first rises through zero at 0.70 eV, but with an ε₂ of 28 that is too damped to count as a plasmon. The lowest zero that is sharp, or has little loss, is the plasmon at 14.76 eV.", "Up to 8 eV, the mean ε₂ of the transitions between bands has a local peak of 45 at 0.8 eV. For light polarised across c, the ε₂ of the transitions between bands is already over 1 at 0.3 eV, the lowest energy that is looked at, so no onset is given. A clear window, in which it stays under 1 just above the plasmon, is looked for only where the plasmon lies under 5 eV.", "At 633 nm, by axis, ε is 5.9 + 17i across c and −0.23 + 17i along c. Depending on the polarisation, it reflects 46% across c and 51% along c, a contrast of 5 points.", "The absorption of a small sphere of it in water has no strong, clear peak between 0.5 and 5 eV, but rises to 55 μm² per μm³ by 5 eV. The sphere's plasmon needs ε₁ near −3.5 and a small ε₂.", "From 1.40 eV to 2.44 eV, ε₁ is negative for one polarisation and positive for another, and that is the widest of several such stretches. But to count as hyperbolic it has to be larger in size than ε₂ in both, and no such range is 0.05 eV wide. Within that stretch it comes nearest at 1.68 eV, where ε is 4.6 + 14i across c and −3.4 + 20i along c."]}, "run_times": {"this_property": ["r²SCAN single point with independent-particle optics (10 atoms, 576 k-points, 79 empty bands, spin-polarised): 61 min on 16 vCPUs (AMD EPYC)."]}}